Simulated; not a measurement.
{"formula": "Cu2CoBr5", "space_group": "Cm", "property": "Bader charges", "method": {"name": "r²SCAN+U+rVV10 (U = 2.3 eV on Co), with Bader's analysis of the density", "program": "our DFT code", "known_error": "In our tests on over 100 crystals, our DFT code's and VASP's mean charges of an element differed by 0.01 e in the median, and by about 0.3 e at most, in perchlorates, where our DFT code's match a calculation with all the electrons."}, "notes": ["Sites are numbered by element in the order of the structure's list, and are given only where an element's atoms differ by 0.05 e or more.", "A Bader charge is not an oxidation state: in a salt it's usually smaller, and in an alloy it also counts how the atoms share the space.", "Our own script averages the atoms' charges, and gives any maximum of the density on a bond between two like atoms of a non-metal or metalloid to those atoms.", "Electrons between the atoms, as in an electride, count as an atom's unless the density has a maximum there.", "The remaining notes are on the crystal's structure and ground state.", "r²SCAN binds monovalent Cu in halides too weakly against divalent Cu and the metal, by 0.3 to 0.5 eV for each Cu atom in our tests against measurement. So it makes the real CuCl, CuBr and CuI unstable, and halides with less Cu too stable.", "r²SCAN+U+rVV10 can choose the wrong magnetic order, or give one to a crystal that really has none."], "caution": "The crystal's structure or ground state is in some doubt; see the notes after the results.", "values": {"mean_charges_e": {"Cu": 0.68, "Co": 1.08, "Br": -0.49}, "charges_of_unlike_sites_e": {"Br1": -0.51, "Br2": -0.42, "Br3": -0.53, "Br4": -0.5}, "mean_basin_volumes_Å3": {"Cu": 15.0, "Co": 13.8, "Br": 35.0}}, "structure": {"cell": {"a": 11.485, "b": 7.378, "c": 6.274, "beta": 120.05}, "sites": [["Cu", "4b", 0, 0.3086, 0], ["Co", "2a", -0.0727, 0, 0.4125], ["Br", "2a", -0.0549, 0, 0.8196], ["Br", "2a", 0.3485, 0, 0.6844], ["Br", "2a", 0.7012, 0, 0.06], ["Br", "4b", 0.0455, 0.2641, 0.4081]], "relaxed_in": "r²SCAN+U+rVV10 (U = 2.3 eV on Co)", "starting_structure": "a calculated one from the Alexandria database"}, "ground_state": {"method": "r²SCAN+U+rVV10", "program": "our DFT code", "energy_above_hull_meV_per_atom": 105, "magnetic_order": "ferrimagnetic", "kind_of_order_is_decided_in_this_method": false}, "notes_on_the_results": {"notes": ["The basins leave out 5% of the cell, where the density is under 0.001 electrons per bohr³.", "The remaining notes are on the crystal's structure and ground state.", "The crystal's relaxation moved far from the starting structure.", "The crystal's strongest bonds, judged by their lengths, formed layers before its relaxation, and now form a three-dimensional network.", "The magnetic order is undecided, since the lowest states are too close to rank with confidence.", "The crystal comes out as a metal with its U, which suits insulators: a U favours moments, and an order of charges or orbitals that would open a gap can be missed."]}, "run_times": {"this_property": ["Our DFT code, r²SCAN+U+rVV10 single point with Bader charges (8 atoms, 392 k-points, spin-polarised): 1.9 min on 16 vCPUs (Intel Xeon)."]}}